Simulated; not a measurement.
{"formula": "Na2CuAlF7", "space_group": "Imma", "property": "band gap", "method": {"name": "HSE06, without phonons or spin–orbit coupling", "program": "dft", "known_error": "In our tests on 44 magnetic insulators of 3d metals, HSE06 missed the measured gap, mostly an edge of absorption, by 0.7 eV on average, and was usually too wide."}, "notes": ["Whether the gap is direct is judged in the zone of the magnetic cell, which is twice as large as the crystal's primitive cell and folds its bands.", "Excitations within a partly filled d shell can absorb light far below this gap.", "The remaining notes are on the crystal's structure and ground state.", "r²SCAN can choose the wrong magnetic order, or give one to a crystal that really has none."], "structure": {"cell": {"a": 6.885, "b": 10.171, "c": 7.437}, "sites": [["Na", "4a", 0, 0, 0], ["Na", "4c", 0.25, 0.25, 0.25], ["Cu", "4d", 0.25, 0.25, 0.75], ["Al", "4b", 0, 0, 0.5], ["F", "4e", 0, 0.25, 0.8529], ["F", "8h", 0, 0.0794, 0.2772], ["F", "16j", 0.1911, 0.1126, 0.5581]], "relaxed_in": "r²SCAN", "starting_structure": "a calculated one from the Open Quantum Materials Database"}, "values": {"band_gap_eV": 4.4, "gap_type": "direct", "least_direct_gap_eV": 4.4, "sizes_of_the_largest_moments_within_atomic_spheres_μB": {"Cu": 0.83}}, "ground_state": {"method": "r²SCAN", "program": "dft", "energy_above_hull_meV_per_atom": 19, "band_gap_eV": 0.99, "magnetic_order": "antiferromagnetic"}, "run_times": {"this_property": ["HSE06 single point with band energies (44 atoms, 18 k-points, bands at 6 k-points, spin-polarised): 79 s on 32 vCPUs (Intel Xeon)."]}}